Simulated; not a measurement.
{"material": "amorphous In₇₂Zn₂₂W₆ oxide", "family": "amorphous oxide semiconductors", "design": {"base": "In", "second": "W", "second_percent": 6, "third": "Zn", "third_percent": 22, "fourth": null, "fourth_percent": 0}, "nominal_atomic_percent": {"In": 29.03, "O": 59.68, "W": 2.42, "Zn": 8.87}, "method": "One cell of this glass, which learned potentials quenched from the melt and DFT then relaxed. One cell's values scatter about the glass's. Springs kept the hot anions from pairing. So fast a quench leaves more disorder than a real glass has, and the composition may really crystallise or unmix. VASP then calculated the cells in r²SCAN+rVV10 at one k-point, without spin. A cell counts as relaxed if no force is over 0.15 eV/Å. A learned potential proposes how the ions follow a strain or a field, and directions in which it slides are pinned. That can leave one cell's modulus a fifth too high. The moduli are Voigt's averages, an upper bound. Neighbours are counted within 1.32 times the cation's usual distance to its three nearest anions, and their means are over the cations. The mean bond length averages each kind of bond's median. The formation energy is from the elements' crystals and molecules, whose runs had their own cutoff and k-meshes, with no correction. The electrons' responses are plain r²SCAN's. The spectrum is of independent electrons on a finer mesh, with the empty bands raised by HSE06's shift. Tauc's line is fitted where α is 30,000 to 200,000 per cm, and no gap is given where it ends well below the cells' lowest transitions. The index is at 633 nm, from ε∞ in a finite field, with that spectrum's dispersion.", "check_against_measurements": {"summary": "Against measurements on dense films and bulk glasses of oxides and oxynitrides, this method's mean error, and its root-mean-square error in a change, were: density 1% low and 5% (45 cases); Young's modulus 18% low and 21% (29 cases); index 1% high and 3% (34 cases); dielectric constant κ 3% low and 37% (76 cases); Tauc gap 13% low and 23% (31 cases, and 1 with no value). Over amorphous materials of all sorts, they were 1% high and 2% for 50 bond lengths, and 1% high and 13% for 53 coordination numbers. No formation energy or thermal conductivity was compared.", "properties": {"density": {"bar": "met", "least_change_taken_as_resolved": "12%"}, "Young's modulus": {"bar": "missed, with an error in a change of 21% (23% among films), against a bar of 11% and 64% for predicting no change", "least_change_taken_as_resolved": "26%"}, "refractive index": {"bar": "missed, with an error in a change of 4.1% among films, against a bar of 3.5% and 19% for predicting no change", "least_change_taken_as_resolved": "7%"}, "dielectric constant κ": {"bar": "missed, with an error in a change of 37% (45% among films), against a bar of 15% and 90% for predicting no change", "least_change_taken_as_resolved": "57%"}, "mean bond length": {"bar": "missed, with an error in a change of 2.7% among films, against a bar of 2% and 22% for predicting no change", "least_change_taken_as_resolved": "4%"}, "mean coordination number": {"bar": "missed, with an error in a change of 13% (15% among films), against a bar of 10% and 69% for predicting no change", "least_change_taken_as_resolved": "17%"}}}, "atoms_in_the_cell": {"In": 28, "O": 60, "W": 3, "Zn": 9}, "density_g_per_cm3": 6.696, "youngs_modulus_gpa": 101.704, "mean_coordination": 5.35, "mean_bond_length_angstrom": 2.118, "formation_energy_ev_per_atom": -1.789, "bulk_modulus_gpa": 100.508, "shear_modulus_gpa": 38.196, "failures": [], "structure_from_the_learned_potential": {"cubic_cell_side_angstrom": 10.986, "positions_angstrom": {"In": [[3.308, 10.309, 0.652], [7.592, 5.732, 1.674], [6.762, 8.82, 0.999], [1.294, 7.84, 0.362], [1.242, 10.136, 8.867], [1.792, 3.398, 5.654], [9.487, 7.49, 9.495], [4.185, 4.447, 3.712], [4.135, 7.781, 9.26], [9.851, 10.568, 0.158], [4.079, 6.463, 1.365], [2.488, 8.279, 3.796], [6.542, 9.801, 9.053], [9.167, 2.773, 1.82], [2.029, 2.882, 1.694], [6.727, 2.459, 3.759], [9.806, 2.58, 5.384], [0.141, 0.017, 3.175], [10.64, 8.189, 5.774], [4.24, 0.346, 3.414], [4.552, 10.223, 6.403], [1.626, 0.395, 6.04], [7.25, 8.043, 6.486], [7.709, 5.3, 4.839], [0.324, 5.322, 3.556], [9.379, 10.761, 7.654], [10.894, 4.85, 0.331], [9.763, 7.947, 2.407]], "O": [[6.298, 2.913, 5.731], [1.167, 3.285, 10.715], [0.623, 1.674, 4.652], [0.013, 4.467, 5.499], [5.981, 7.179, 2.02], [0.199, 9.928, 6.958], [5.992, 6.436, 5.655], [10.827, 7.007, 7.565], [9.026, 6.091, 3.217], [3.054, 6.559, 10.614], [8.11, 10.053, 6.056], [10.282, 1.074, 1.516], [6.345, 4.693, 3.252], [8.644, 3.336, 3.808], [0.371, 6.516, 1.73], [6.447, 0.322, 4.09], [8.561, 7.508, 0.62], [4.271, 9.31, 4.492], [8.849, 6.932, 5.87], [5.619, 0.53, 7.927], [5.506, 8.712, 7.488], [8.37, 8.948, 8.36], [7.098, 2.271, 1.604], [0.08, 9.437, 1.614], [10.651, 0.556, 9.331], [0.055, 3.745, 2.152], [8.827, 4.42, 0.483], [8.246, 5.891, 8.968], [2.895, 8.487, 1.736], [1.544, 10.049, 4.393], [8.132, 9.777, 2.32], [9.127, 0.696, 4.13], [2.121, 3.959, 3.632], [3.916, 2.519, 8.102], [1.188, 2.185, 7.264], [10.787, 8.99, 10.035], [9.805, 9.187, 4.127], [3.111, 6.898, 7.665], [2.532, 0.895, 9.949], [6.144, 4.985, 0.177], [3.716, 4.273, 5.818], [8.538, 4.232, 6.459], [2.533, 0.787, 2.027], [5.222, 10.452, 1.634], [3.791, 6.55, 3.518], [0.297, 6.332, 9.97], [5.983, 8.028, 10.179], [3.741, 4.32, 1.51], [4.733, 2.399, 3.064], [2.901, 10.662, 7.64], [2.497, 9.053, 10.073], [7.688, 10.546, 10.722], [0.919, 7.12, 4.511], [5.5, 5.474, 8.447], [4.701, 10.401, 9.953], [7.01, 8.618, 4.379], [5.063, 1.959, 10.605], [7.084, 3.239, 9.03], [3.705, 0.974, 5.399], [9.029, 1.655, 7.061]], "W": [[7.963, 10.242, 4.154], [6.819, 4.917, 9.467], [4.222, 1.158, 9.213]], "Zn": [[9.869, 5.496, 6.872], [5.329, 3.256, 1.169], [4.461, 5.844, 6.721], [4.575, 2.511, 6.287], [0.959, 2.186, 9.186], [5.433, 7.579, 4.0], [7.467, 2.72, 7.198], [6.449, 0.72, 0.729], [1.48, 6.48, 8.446]]}}, "structure_relaxed_by_dft": {"cubic_cell_side_angstrom": 10.964, "positions_angstrom": {"In": [[3.301, 10.279, 0.646], [7.575, 5.722, 1.674], [6.748, 8.811, 1.001], [1.303, 7.811, 0.353], [1.245, 10.13, 8.858], [1.785, 3.387, 5.644], [9.474, 7.47, 9.474], [4.169, 4.432, 3.698], [4.133, 7.751, 9.218], [9.818, 10.535, 0.167], [4.09, 6.445, 1.344], [2.494, 8.25, 3.789], [6.528, 9.77, 9.028], [9.141, 2.76, 1.824], [2.019, 2.873, 1.695], [6.706, 2.45, 3.746], [9.778, 2.571, 5.385], [0.195, 0.034, 3.149], [10.621, 8.185, 5.763], [4.226, 0.332, 3.411], [4.577, 10.224, 6.386], [1.638, 0.389, 6.037], [7.243, 8.017, 6.468], [7.696, 5.268, 4.839], [0.302, 5.302, 3.553], [9.358, 10.734, 7.66], [10.858, 4.831, 0.326], [9.764, 7.927, 2.408]], "O": [[6.291, 2.929, 5.713], [1.171, 3.284, 10.695], [0.626, 1.664, 4.645], [0.01, 4.458, 5.499], [5.974, 7.172, 2.021], [0.211, 9.919, 6.953], [5.992, 6.415, 5.633], [10.802, 7.022, 7.559], [9.007, 6.08, 3.214], [3.052, 6.529, 10.574], [8.111, 10.026, 6.047], [10.263, 1.071, 1.508], [6.324, 4.68, 3.239], [8.625, 3.347, 3.807], [0.379, 6.491, 1.721], [6.426, 0.323, 4.101], [8.549, 7.505, 0.626], [4.27, 9.29, 4.493], [8.842, 6.915, 5.842], [5.626, 0.532, 7.896], [5.496, 8.683, 7.467], [8.355, 8.922, 8.348], [7.085, 2.27, 1.602], [0.102, 9.418, 1.613], [10.618, 0.56, 9.323], [0.04, 3.728, 2.149], [8.791, 4.407, 0.477], [8.215, 5.889, 8.943], [2.902, 8.461, 1.726], [1.553, 10.012, 4.401], [8.124, 9.792, 2.299], [9.102, 0.728, 4.126], [2.106, 3.944, 3.623], [3.932, 2.525, 8.097], [1.196, 2.173, 7.255], [10.771, 8.975, 10.017], [9.787, 9.188, 4.115], [3.097, 6.902, 7.617], [2.508, 0.885, 9.937], [6.11, 4.991, 0.181], [3.697, 4.267, 5.803], [8.524, 4.218, 6.471], [2.487, 0.764, 2.037], [5.208, 10.427, 1.629], [3.777, 6.531, 3.508], [0.292, 6.307, 9.944], [5.969, 7.996, 10.166], [3.72, 4.315, 1.501], [4.707, 2.378, 3.046], [2.931, 10.655, 7.648], [2.502, 9.023, 10.038], [7.668, 10.528, 10.688], [0.896, 7.115, 4.479], [5.458, 5.483, 8.426], [4.691, 10.369, 9.916], [7.01, 8.604, 4.358], [5.037, 1.931, 10.602], [7.04, 3.23, 9.025], [3.691, 0.986, 5.387], [9.012, 1.645, 7.066]], "W": [[7.964, 10.228, 4.141], [6.783, 4.92, 9.446], [4.2, 1.139, 9.188]], "Zn": [[9.854, 5.496, 6.869], [5.311, 3.249, 1.153], [4.445, 5.842, 6.682], [4.571, 2.517, 6.28], [0.943, 2.186, 9.172], [5.429, 7.557, 3.988], [7.445, 2.704, 7.201], [6.434, 0.726, 0.724], [1.479, 6.47, 8.425]]}}, "run_times": ["melt and quench on the learned potential PET-MAD-S 1.6 (with VASP's single points, to correct its pressure), 6 runs (98 to 101 atoms): 2,383 to 9,116 s each on 16 vCPUs (AMD EPYC, Intel Xeon).", "r²SCAN+rVV10 relaxation in VASP, 6 runs (98 to 101 atoms): 833 to 4,494 s each on 16 vCPUs (AMD EPYC, Intel Xeon).", "r²SCAN response to a field in VASP, 4 runs (98 to 101 atoms): 2,133 to 3,653 s each on 16 vCPUs (AMD EPYC, Intel Xeon).", "r²SCAN+rVV10 force constants in VASP, 4 runs (98 to 101 atoms): 1,622 to 2,458 s each on 16 vCPUs (AMD EPYC, Intel Xeon).", "r²SCAN+rVV10 elastic constants in VASP, 6 runs (98 to 101 atoms): 2,779 to 3,509 s each on 16 vCPUs (AMD EPYC, Intel Xeon).", "HSE06 levels in VASP, 4 runs (98 to 101 atoms): 317 to 370 s each on 16 vCPUs (AMD EPYC, Intel Xeon).", "r²SCAN optical spectrum in VASP, 4 runs (98 to 101 atoms): 1,084 to 2,715 s each on 16 vCPUs (AMD EPYC, Intel Xeon)."]}